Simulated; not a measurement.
{"formula": "SrTiO3", "space_group": "Pm-3m", "property": "point defect", "of": {"defect": "Cu on Sr's site"}, "method": {"name": "DD-RSH-CAM supercell at one k-point, with the atoms relaxed from where r²SCAN left them after a search in PBEsol, and corrected for its size, with r²SCAN's changes of energy in a larger supercell of 130 atoms", "program": "VASP 6.6.1, with our DFT code for the band gap and the permittivities, and pydefect 0.10.1 for the correction", "known_error": "Only four levels of V to Ni in semiconductors were checked, which were 0.5 eV from measured ones on average and up to 1.2; those tests had no larger supercell and no relaxation in the hybrid. This method failed a later check on 3d metals on a host atom's site, though it would have passed without the cases in Ge. It missed 4 of 13 measured levels, and we allowed at most a fifth. With each missed one put at a band edge, it was off by 27% of the gap on average, and a guess of mid-gap by 28%. That leaves out 32 more, which it hadn't settled or hadn't been run for. Of the 8 in hosts other than Ge it missed 1, and was off by 19%, against that guess's 23%."}, "notes": ["Charges from +1 to −3 were calculated, in a supercell of 60 atoms whose images lie 9.6 Å apart. There, at one mean-value k-point, away from Γ, VASP relaxed 17 defect structures with PBEsol, and then, with r²SCAN, the best at each charge that the defect held. A relaxation stops, often at its first step in the second functional, once it is predicted to gain under 4 meV more in the first or 8 meV in the second, and that gain is counted. One that runs out of steps may have up to 50 meV left. The size correction (after Kumagai and Oba) uses a static permittivity taken as over 200. In our DFT code's perturbation theory with r²SCAN a polar vibration is imaginary, at 87i cm⁻¹, so the crystal has no static permittivity of its own, and that vibration is taken as real and very soft.", "Where Cu has a partly filled d or f shell, its levels are less sure, since its starting structures and spins come from semilocal functionals, and a hybrid too can misplace such a shell.", "Each charge's spin was chosen at a k-point that splits degenerate levels, and in PBEsol unless another came close there, so a higher one may be the true one. Only the nearest neighbours are listed, so longer bonds may be left out.", "The remaining notes are on the crystal's structure and ground state.", "The gap in r²SCAN is typically 20 to 30% too narrow, by our tests."], "caution": "Some of these results are doubtful; see the notes after them.", "structure": {"cell": {"a": 3.907}, "sites": [["Sr", "1a", 0, 0, 0], ["Ti", "1b", 0.5, 0.5, 0.5], ["O", "3c", 0, 0.5, 0.5]], "relaxed_in": "r²SCAN", "starting_structure": "a measured one from the Crystallography Open Database"}, "values": {"host_band_gap_eV": 4.26, "stable_charges": [1, 0, -1], "transition_levels": [{"charges": "+1/0", "above_valence_band_eV": 0.6, "below_conduction_band_eV": 3.66}, {"charges": "0/-1", "above_valence_band_eV": 3.62, "below_conduction_band_eV": 0.64}], "capture_of_a_carrier": {"charge_before": -1, "captures": "hole", "zero_phonon_line_eV": 3.62, "relaxation_energy_eV": 2.12, "mean_phonon_energy_meV": 40, "huang_rhys_factor": null, "classical_barrier_to_nonradiative_capture_eV": 0.27, "emission_peak_if_radiative_eV": 1.51, "emission_width_at_300_K_eV": 0.85}}, "ground_state": {"method": "r²SCAN", "program": "our DFT code", "energy_above_hull_meV_per_atom": 0, "magnetic_order": "none"}, "notes_on_the_results": {"notes": ["The perfect crystal gains by a distortion that a defect or a carrier set off in another calculation, so it is probably unstable at 0 K, and these numbers are for the undistorted form.", "VASP then relaxed the perfect cell and three of the defect's structures in DD-RSH-CAM, on the same lattice. The perfect cell's atoms hardly moved. The valence-band top is the perfect cell's highest level, moved by r²SCAN's step from its k-point to the true top, and the gap of 4.3 eV is DD-RSH-CAM's by our DFT code. DD-RSH-CAM's share of exact exchange falls from 100% at short range to 18% at long range, which is the inverse of the crystal's electronic permittivity, and is half way between at 0.3 Å. Where a band edge is made of d levels whose shell isn't full, DD-RSH-CAM's gap can be far too wide: by 1 to 3 eV in the monoxides from MnO to NiO (Liu et al., 2020, J. Phys.: Condens. Matter 32, 015502). In our tests it is 0.7 eV too wide in TiO₂, whose shell is empty, and in LiCoO₂, whose cobalt has no moment, it is 6.5 eV where HSE06 gives 4.2.", "With r²SCAN, VASP also relaxed the states that are stable or nearly so in a larger supercell, of 130 atoms whose images lie 12.4 Å apart, and corrected them likewise. That changed their energies by −0.16 eV at +1, −0.04 eV at 0 and −0.04 eV at −1. DD-RSH-CAM wasn't run in that cell, and its energies at those charges are given the same changes. A still larger cell might move a level by up to as much again, either way.", "As the Fermi level rises through the gap, the defect's charge goes from +1 to 0, then −1. (+1/0) lies 0.60 eV above the valence-band top and 3.66 eV below the conduction-band bottom. (0/−1) lies 3.62 eV above the valence-band top and 0.64 eV below the conduction-band bottom.", "Counting from the valence-band top, the study from r²SCAN's energies, in HSE06's gap of 3.3 eV, has (+1/0) at 1.35 eV; (0/−1) at 2.29 eV. That puts (+1/0) 1.99 eV and (0/−1) 1.04 eV below HSE06's conduction-band bottom.", "At a charge of −1, it has 8 O at 2.22 to 2.95 Å, where Sr had 12 O at 2.76 Å (of which 4 O are now 3.29 to 3.42 Å away), and lies 0.7 Å off the site. At a charge of 0, with one unpaired electron and 77% of the atoms' spin on one Cu, it has 4 O at 1.96 Å, where Sr had 12 O at 2.76 Å (of which 8 O are now 3.17 to 3.88 Å away), and lies 1.3 Å off the site. At a charge of +1, it has 4 O at 1.81 Å, where Sr had 12 O at 2.76 Å (of which 8 O are now 3.26 to 4.03 Å away), and lies 1.5 Å off the site.", "The defect's own relaxation in DD-RSH-CAM gained 0.09 eV at +1, 0.04 eV at 0 and 0.21 eV at −1.", "At a charge of −1 the defect can capture a hole from the valence-band top, which frees 3.62 eV. The atoms then move, by 12.5 amu^½ Å in mass-weighted distance, and give 2.12 eV to phonons, so the emission peaks at 1.51 eV. Of that relaxation, 0.44 eV is the correction for the cell's size, mostly for the ions' polarisation beyond it. The motion and its forces are only those within the cell. By the forces that set off that motion, the phonons' mean energy is 40 meV, and so the Huang–Rhys factor is 54. That makes the band 0.68 eV wide at half its height in the cold, and 0.85 eV at 300 K. The two states' parabolas cross 0.27 eV up, which is the classical barrier to capture without light. Any error in DD-RSH-CAM's gap passes into these energies. Stiff modes rule the phonons' mean energy, and far softer ones the atoms' motion, so that Huang–Rhys factor can't be trusted. This isn't the light of a transition within Cu's own d or f shells, which wasn't calculated. This hybrid's light wasn't checked against measurement.", "The functionals r²SCAN, HSE06 and DD-RSH-CAM agree that this defect can turn positive (a donor level) or negative (an acceptor level), and that it is stable at a charge of +1, 0 and −1. A level counts here however deep it is, and needn't dope the crystal. Of the levels that can be compared, (+1/0) differs most: r²SCAN, HSE06 and DD-RSH-CAM put it 40%, 28% and 14% of the way up their gaps, and differ by 26% of the gap. These results aren't independent: each hybrid starts from r²SCAN's structures and spins and tries no other charge, and r²SCAN takes HSE06's band edges.", "Across a series of dopants on Sr's site in this crystal, r²SCAN, HSE06 and DD-RSH-CAM mostly agree on the trend of the levels that all three give as values. Among 10 dopants, 25 pairs of those levels have the same charges and lie at least 5% of the gap apart in some functional, and all three put 23 of these pairs in the same order. That leaves out any level that one of them doesn't settle, on which they may agree less. On whether a dopant can turn positive, negative, both or neither anywhere in the gap, they agree for 6 of the 7 whose stable charges all three give."]}, "run_times": {"this_property": ["Our DFT code, r²SCAN DFPT permittivity and Born charges with their ground state (5 atoms, 256 k-points, further k-points of its own for the field's response): 14 s on 4 vCPUs (Intel Xeon Platinum 8259CL).", "Our DFT code, RPA@r²SCAN dielectric matrix at one q-point with its ground state (5 atoms, 2×2×2 k-mesh, 535 empty bands, 150 eV screening cutoff): 4 s on 4 vCPUs (AMD EPYC).", "Our DFT code, DD-RSH-CAM single point (5 atoms, 128 k-points): 7 s on 16 vCPUs (AMD EPYC).", "Our DFT code, r²SCAN single point (5 atoms, 128 k-points): 6 s on 4 vCPUs (Intel Xeon Platinum 8259CL).", "Our DFT code, HSE06 single point (5 atoms, 128 k-points): 5 s on 16 vCPUs (AMD EPYC).", "Our DFT code, r²SCAN single point with band energies (5 atoms, 500 k-points, bands at 4 k-points): 4 s on 4 vCPUs (AMD EPYC).", "Our DFT code, r²SCAN DFPT Γ-point phonons, permittivity and Born charges with their ground state (5 atoms, 256 k-points, further k-points of its own for the field's response): 16 s on 4 vCPUs (Intel Xeon 6975P-C).", "pydefect, finite-size charge corrections, 21 runs: 2 to 3 s each on 4 vCPUs, summing to 44 s.", "Its runs, timed or not, include those on the perfect crystal, and the semilocal search for the defect's structures."]}}